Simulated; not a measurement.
{"formula": "ScNi2Sn", "space_group": "P6_3/mmc", "property": "orbital make-up of the electronic states", "method": {"name": "r²SCAN, with Löwdin's projections of the states", "program": "our DFT code", "known_error": "In our tests on 61 crystals, our DFT code and VASP agreed within 0.05 eV on a centre and 1 point on a share nine times in ten, but another choice of orbitals often changes a share by 10 to 60% of itself, and typically moves a centre by 0.1 eV, or by 0.3 for an early metal's d and 0.7 for a metal's p."}, "notes": ["Our DFT code projects the states on free atoms' orbitals, made orthogonal by Löwdin's method, and our own script averages over energy, so counts and shares are approximate.", "A shell's centre is the mean energy of the middle 80% of its filled states, over all its element's atoms, and its marks are the means around their 10% and 90% points. Its count includes its share of the bonds, so a formally empty shell has one too.", "Energies are from the Fermi level, and states are counted down to −12 eV, or −17 for Sc 3d, Sn 5s and Sn 5p. A shell may have gaps between its marks, so its centre is a mean and needn't be a level. Weight in a distant band can pull a mark far out, and the centre too.", "Densities of states are of both spins, and are converged to about 5%, except beside narrow peaks and in dips. Those at the Fermi level are averaged over about 0.1 eV, so beside a steep edge they take in its tail.", "The rest of the states lies in shells that aren't named, such as most elements' outer s, or in no orbital, as between the atoms. Most metals' empty p shells aren't projected on, so their neighbours' counts and shares take in part of that weight.", "The d shell of Sc is wide enough to take in part of the neighbours' states, so its weight in the filled states and at the Fermi level can be too high.", "These states are calculated without spin–orbit coupling, which would split Sn 5p."], "caution": "The crystal's structure or ground state is in some doubt; see the notes after the results.", "structure": {"cell": {"a": 4.335, "c": 7.584}, "sites": [["Sc", "2a", 0, 0, 0], ["Ni", "4f", "1/3", "2/3", 0.5917], ["Sn", "2c", "1/3", "2/3", 0.25]], "relaxed_in": "r²SCAN", "starting_structure": "a calculated one from the Open Quantum Materials Database"}, "values": {"filled_shells": {"Sc 3d": {"electrons_per_atom": 2.0, "centre_eV": -2.46, "lower_mark_eV": -5.7, "upper_mark_eV": -0.5}, "Ni 3d": {"electrons_per_atom": 8.9, "centre_eV": -1.94, "lower_mark_eV": -3.2, "upper_mark_eV": -0.8}, "Sn 5s": {"electrons_per_atom": 1.4, "centre_eV": -8.47, "lower_mark_eV": -9.7, "upper_mark_eV": -4.6}, "Sn 5p": {"electrons_per_atom": 3.3, "centre_eV": -3.62, "lower_mark_eV": -5.6, "upper_mark_eV": -0.9}}, "states_at_the_fermi_level_per_eV_per_atom": 0.33, "mean_states_per_eV_per_atom_in_ranges_from_the_fermi_level": {"−1.5 to 0 eV": 1.2, "−0.3 to 0 eV": 0.44, "0 to 0.3 eV": 0.31, "0 to 1.5 eV": 0.37}, "shares_at_the_fermi_level_percent": {"Ni 3d": 54, "Sc 3d": 19, "Sn 5p": 18, "Sn 5s": 1, "the rest": 8}, "states_at_the_fermi_level_per_eV_per_atom_of_its_element": {"Sc 3d": 0.25, "Ni 3d": 0.35, "Sn 5s": 0.012, "Sn 5p": 0.24}}, "ground_state": {"method": "r²SCAN", "program": "our DFT code", "energy_above_hull_meV_per_atom": 12, "magnetic_order": "none"}, "notes_on_the_results": {"notes": ["Within 1.5 eV of the Fermi level the density of states, per eV and atom and averaged over about 0.1 eV, is highest (2.91) at the lower end of that range. Within 1.5 eV of the Fermi level it is lowest (0.27) at +0.60 eV.", "The remaining notes are on the crystal's structure and ground state.", "Another structure of this formula, a measured one (COD 1522180) in space group Fm-3m, lies 7 meV per atom below the crystal."]}, "run_times": {"this_property": ["Our DFT code, r²SCAN single point with density of states (8 atoms, 500 k-points, 2,916-point k-mesh for the density of states): 35 s on 4 vCPUs (AMD EPYC)."]}}